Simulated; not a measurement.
{"formula": "BiAs2S4", "space_group": "P1", "property": "refractive index and optical absorption", "method": {"name": "r²SCAN with spin–orbit coupling, by independent particles, with the shift that would give HSE06's gap without the coupling, and without excitons, local fields or phonons", "program": "dft", "known_error": "In our tests it missed 15 measured gaps of compounds of Tl, Pb or Bi by 0.4 eV on average, mostly too low, and eight refractive indices were 4% too high."}, "notes": ["Each transition is smeared by 0.1 eV, which limits how well an onset is placed.", "Local fields, which are strong in a molecule or a molecular ion, would lower the index most along its bonds, and can halve the birefringence.", "The remaining notes are on the crystal's structure and ground state.", "Without spin–orbit coupling, the gap in r²SCAN+rVV10 of a compound of Pb, Bi or Po can be far wider than the real one, as it is in PbTe and Bi₂Te₃.", "With spin–orbit coupling a gap in r²SCAN+rVV10 is usually too narrow, so it needn't be nearer the real one than the gap without."], "values": {"refractive_index_at_long_wavelengths": 3.18, "electronic_permittivity": 10.1, "refractive_index_at_589_nm": 3.85, "refractive_index_at_589_nm_by_polarisation": {"at 37° from b": 3.58, "at 13° from a": 3.96, "at 27° from c": 3.99}, "birefringence_at_long_wavelengths": 0.366, "birefringence_at_589_nm": 0.42, "abbe_number": null, "onset_of_direct_absorption_at_1_per_μm_eV": 1.59, "onset_above_band_gap_eV": 0.18, "onset_of_direct_absorption_at_10_per_μm_eV": 1.94, "direct_absorption_at_589_nm_per_μm": 14, "efficiency_of_an_ideal_solar_cell_0.5_μm_thick_by_direct_absorption_percent": 26.7}, "structure": {"cell": {"a": 7.033, "b": 7.358, "c": 7.817, "alpha": 98.87, "beta": 109.88, "gamma": 108.39}, "sites": [["Bi", "1a", 0, 0, 0], ["Bi", "1a", 0.2053, 0.4585, 0.7309], ["As", "1a", 0.1472, 0.7736, 0.4078], ["As", "1a", 0.626, 0.3143, 0.3332], ["As", "1a", 0.6443, 0.2437, 0.8476], ["As", "1a", 0.6498, 0.6596, 0.4596], ["S", "1a", 0.2532, 0.7986, 0.1764], ["S", "1a", 0.3595, 0.2219, 0.5792], ["S", "1a", 0.3915, 0.2979, 0.0425], ["S", "1a", 0.5547, 0.9369, 0.8821], ["S", "1a", 0.8205, 0.8031, 0.2839], ["S", "1a", 0.863, 0.1572, 0.693], ["S", "1a", 0.9212, 0.6924, 0.7318], ["S", "1a", 0.9773, 0.4051, 0.3378]], "relaxed_in": "r²SCAN+rVV10", "starting_structure": "a calculated one from the Alexandria database"}, "ground_state": {"method": "r²SCAN+rVV10", "program": "dft", "energy_above_hull_meV_per_atom": 90, "magnetic_order": "none"}, "notes_on_the_results": {"notes": ["Every transition is moved up by 0.40 eV, which without the coupling would make the least direct gap 1.95 eV, as in HSE06. The coupling narrows r²SCAN's least direct gap by 0.43 eV, to 1.12 eV, which the shift makes 1.52 eV. It narrows r²SCAN's band gap by 0.43 eV, and the same change turns the 1.84 eV in HSE06 into 1.41 eV.", "Some polarisation reaches 1 per μm at 1.54 eV, and at 1.67 eV all of them do, a spread of 0.13 eV. The first polarisation lies at 50° from c and the last at 38° from a, 89° apart.", "Up to 9 eV, the mean ε₂, smoothed, has a peak of 12 at 3.7 eV.", "Light of 589 nm lies above the direct gap, so the index there is the real part of a complex one, which we haven't tested and which can change fast with the wavelength. The mean index doesn't rise from 656 nm to 486, where it is 3.91 and 3.72, so it has no Abbe number.", "Sunlight (AM1.5G) offers 32.4 mA/cm² above the band gap of 1.41 eV, of which a film 500 nm thick on a mirror, with no reflection at its front, absorbs 26.2 by direct transitions. With only the radiative loss of a perfect absorber with that gap, a film's efficiency would be 26.7%.", "Without the coupling, by the same functional and shift, absorption would reach 1 per μm at 1.98 eV, which is 0.14 eV above its band gap of 1.84 eV; at 589 nm the absorption would be 3.8 per μm and the index 3.82; a film's efficiency would be 21.3%."]}, "run_times": {"this_property": ["r²SCAN single point (14 atoms, 36 k-points): 15 s on 4 vCPUs (AMD EPYC).", "r²SCAN single point (14 atoms, 120 k-points): 14 s on 16 vCPUs (AMD EPYC).", "r²SCAN single point with band energies, 3 runs (14 atoms, 36 k-points): from 13 s (bands at 45 k-points) to 21 s (bands at 141 k-points) on 16 vCPUs (AMD EPYC), summing to 49 s.", "r²SCAN single point with band energies (14 atoms, 36 k-points, bands at 15 k-points): 21 s on 4 vCPUs (AMD EPYC).", "HSE06 single point with band energies (14 atoms, 48 k-points, bands at 10 k-points): 53 s on 32 vCPUs (AMD EPYC).", "r²SCAN+SOC single point with band energies (14 atoms, 36 k-points, with a search for the band edges over many further k-points): 43 s on 16 vCPUs (AMD EPYC).", "r²SCAN+SOC single point with independent-particle optics (14 atoms, 4×4×4 k-mesh, 8×8×8 k-mesh for the optics, 128 empty bands): 42 min on 16 vCPUs (AMD EPYC).", "r²SCAN single point with independent-particle optics, 2 runs (14 atoms, 4×4×4 k-mesh, 64 empty bands): 3.6 min and 4.0 min (8×8×8 k-mesh for the optics) on 16 vCPUs (AMD EPYC).", "Together these used 14 vCPU-hours."]}}